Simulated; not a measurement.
{"formula": "Sc2NiP", "space_group": "Amm2", "property": "optical response and colour of a metal", "method": {"name": "r²SCAN", "program": "dft", "known_error": "In our tests on 21 metals, its reflectance near 633 nm missed the measured one by 4 percentage points in the median, but by 19 to 28 in copper, TiN and AuAl₂, and in an earlier test by 38 in VN."}, "notes": ["The spectrum is that of independent particles, without local fields or spin–orbit coupling. The free electrons' damping isn't calculated, but taken as 0.1 eV. The transitions between bands are smeared by 0.1 eV, and their lifetimes, which would smooth peaks and dips, are left out.", "A reflectance is a flat surface's at normal incidence, and the colour is that of its mirror reflection in daylight. They and ε are means over polarisations. The film is free-standing and has that mean ε, and the sunlight is AM1.5G. The sphere is far smaller than the wavelength, and a value for a range is a mean over photon energy. The dip is the lowest clear local minimum from 390 to 750 nm, and its place is only rough.", "The lowest plasmon is taken as the first energy at which ε₁ rises through zero with an ε₂ under 2, or under 5 if that zero is sharp. The strongest peak of energy loss can lie far higher. Over 8 eV ε₁ often grazes zero, so the plasmon can be many eV wide, and another zero could have counted. Its energy hasn't been tested against measurement."], "values": {"unscreened_plasma_energy_of_free_electrons_eV": 2.99, "least_unscreened_plasma_energy_over_polarisations_eV": 2.06, "polarisation_of_plasmon_and_onset": "along b", "lowest_plasmon_eV": 16.4, "interband_onset_eV": null, "reflectance_percent": {"450 nm": 47, "550 nm": 48, "633 nm": 50, "650 nm": 49}, "permittivity_at_633_nm": {"ε1": 5.1, "ε2": 20}, "dip_in_reflectance": {"wavelength_nm": 570, "reflectance_percent": 47}, "interband_ε2": {"0.5 eV": 26, "0.75 eV": 20, "1 eV": 26, "1.25 eV": 17, "1.5 eV": 21, "2 eV": 19, "3 eV": 10, "5 eV": 9.3}, "colour_CIELAB": {"L*": 75, "a*": -2, "b*": 1, "C*": 2}, "sunlight_absorbed_by_an_opaque_piece_percent": 50, "daylight_through_a_10_nm_film_percent": 25, "width_of_hyperbolic_range_eV": 0.06, "absorption_of_a_small_sphere_in_water_um2_per_um3": {"400 to 700 nm": 17, "700 to 1350 nm": 5.8}, "mean_interband_ε2_from_800_to_2500_nm": 22}, "structure": {"cell": {"a": 3.755, "b": 3.654, "c": 9.736}, "sites": [["Sc", "2a", 0, 0, 0], ["Sc", "2b", 0.5, 0, 0.2834], ["Ni", "2a", 0, 0, 0.7174], ["P", "2b", 0.5, 0, 0.5699]], "relaxed_in": "r²SCAN", "starting_structure": "a calculated one from the Alexandria database"}, "ground_state": {"method": "r²SCAN", "program": "dft", "energy_above_hull_meV_per_atom": 0, "magnetic_order": "none"}, "notes_on_the_results": {"notes": ["The free electrons' plasma energy is 2.99 eV (2.4 along a, 4.1 along b and 2.1 along c). The plasmon is given for light polarised along b, where the crystal conducts best. That polarisation's ε₁ first rises through zero at 1.07 eV, but with an ε₂ of 9.4 that is too damped to count as a plasmon. The lowest zero that is sharp, or has little loss, is the plasmon at 16.40 eV. By axis, the lowest plasmons are: none under 8 eV (a zero at 0.34 eV is too damped) along a, none under 8 eV (a zero at 1.07 eV is too damped) along b and 7.45 eV (a zero at 0.28 eV is too damped) along c.", "Up to 8 eV, the mean ε₂ of the transitions between bands has local peaks of 28 at 0.9 eV and 21 at 1.5 eV. For light polarised along b, the ε₂ of the transitions between bands is already over 1 at 0.3 eV, the lowest energy that is looked at, so no onset is given. A clear window, in which it stays under 1 just above the plasmon, is looked for only where the plasmon lies under 5 eV.", "At 633 nm, depending on the polarisation, it reflects 50% along a, 45% along b and 53% along c, a contrast of 8 points.", "The absorption of a small sphere of it in water has no strong, clear peak between 0.5 and 5 eV, but rises to 51 μm² per μm³ by 5 eV. The sphere's plasmon needs ε₁ near −3.5 and a small ε₂.", "From 0.67 eV to 0.73 eV the crystal is hyperbolic: ε₁ is negative for one polarisation and positive for another, and in both larger in size than ε₂. The loss matters least at 0.68 eV, where ε is 26 + 18i along a, −26 + 25i along b and 12 + 31i along c. Its lower end is set by the negative ε₁, and just beyond it ε is −28 + 28i along b. Its upper end is set by the negative ε₁, and just beyond it ε is −20 + 20i along b."]}, "run_times": {"this_property": ["r²SCAN single point with independent-particle optics (4 atoms, 900 k-points, 36 empty bands, k·p interpolation between the k-points): 9.3 min on 4 vCPUs (AMD EPYC)."]}}